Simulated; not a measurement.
{"formula": "Y3Cu3Sb4", "space_group": "I-43d", "property": "refractive index and optical absorption", "method": {"name": "r²SCAN by independent particles, moved to HSE06's gap, without excitons, local fields, phonons or spin–orbit coupling", "program": "dft", "known_error": "In our tests on 54 crystals with direct gaps over 1.2 eV, it missed the refractive index measured below the gap by 3% on average, while Abbe numbers were about a quarter too high, and absorption near the edge was often only half the measured."}, "notes": ["If p, d or f levels of Sb form a band edge, spin–orbit coupling mixes them, which can brighten a weak or forbidden transition, though not one that parity forbids.", "The onsets share the error of HSE06's gap. In our tests on 80 compounds of Cu or Ag, HSE06 missed the measured gap by 0.35 eV on average, and was usually too narrow."], "caution": "Some of these results are doubtful; see the notes after them.", "structure": {"cell": {"a": 9.569}, "sites": [["Y", "12a", 0.375, 0, 0.25], ["Cu", "12b", 0.875, 0, 0.25], ["Sb", "16c", 0.0782, 0.0782, 0.0782]], "relaxed_in": "r²SCAN", "starting_structure": "a calculated one from the Materials Project"}, "values": {"refractive_index_at_long_wavelengths": 4.57, "electronic_permittivity": 20.8, "refractive_index_at_589_nm": 5.16, "abbe_number": null, "onset_of_direct_absorption_at_1_per_μm_eV": 0.81, "onset_above_band_gap_eV": 0.18, "onset_of_direct_absorption_at_10_per_μm_eV": 1.41, "direct_absorption_at_589_nm_per_μm": 55, "efficiency_of_an_ideal_solar_cell_0.5_μm_thick_by_direct_absorption_percent": 18.0}, "ground_state": {"method": "r²SCAN", "program": "dft", "energy_above_hull_meV_per_atom": 8, "magnetic_order": "none"}, "notes_on_the_results": {"notes": ["Every transition is moved up by 0.21 eV, which makes the least direct gap 0.68 eV, as in HSE06. The band gap in HSE06 is 0.63 eV, and without phonons nothing is absorbed between the two.", "The transition across r²SCAN's least direct gap, at Γ, is weak: its Kane energy 2|p|²/m is 0.31 eV, as a mean over polarisations. Several states lie at each end, and the Kane energy is summed over those at one end. The first transition at that point whose mean Kane energy is 1 eV or more lies 0.83 eV higher.", "Up to 8 eV, the mean ε₂, smoothed, has peaks of 28 at 2.2 eV and 23 at 3.3 eV.", "Light of 589 nm lies above the direct gap, so the index there is the real part of a complex one, which we haven't tested and which can change fast with the wavelength. The index doesn't rise from 656 nm to 486, where it is 5.78 and 4.46, so it has no Abbe number.", "Sunlight (AM1.5G) offers 61.4 mA/cm² above the band gap of 0.63 eV, of which a film 500 nm thick on a mirror, with no reflection at its front, absorbs 55.3 by direct transitions. With only the radiative loss of a perfect absorber with that gap, a film's efficiency would be 18.0%.", "Spin–orbit coupling, which is left out, narrows the least direct gap by 0.10 eV, and may move the onsets by as much.", "The remaining notes are on the crystal's structure and ground state.", "In r²SCAN, a gap as narrow as this crystal's is often half the real one, or less."]}, "run_times": {"this_property": ["HSE06 single point with band energies (20 atoms, 32 k-points, bands at 1 k-point): 91 s on 16 vCPUs (AMD EPYC).", "r²SCAN single point with independent-particle optics, 2 runs (20 atoms, 5×5×5 k-mesh): 57 s (1 k-point for the optics, 55 empty bands) and 15 min (113 empty bands) on 4 vCPUs (AMD EPYC).", "Together these used 86 vCPU-minutes."]}}